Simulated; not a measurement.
{"formula": "LiH", "space_group": "Fm-3m", "property": "relaxed structure and ground state", "method": {"name": "LDA", "program": "dft", "in_general": "The crystal is relaxed with density functional theory in a plane-wave PAW code, using LDA, the local density approximation, with spin. DFT starts from a learned potential's guess (PET-MAD or PET-OMat) where that lies near the starting structure, and from the starting structure too where the guess goes far. A few collinear magnetic orders are tried wherever a moment survives, and the relaxation keeps the starting symmetry unless such an order lowers it. All this is at 0 K, for perfectly ordered crystals, without zero-point energy, spin–orbit coupling, a Hubbard U or long-range dispersion forces.", "caveats": ["Its PAW files were made for PBE, and in tests two programs' LDA formation energies typically differed by 0.01 eV per atom, and by 0.02 in oxides."]}, "structure": {"cell": {"a": 3.908}, "sites": [["Li", "4a", 0, 0, 0], ["H", "4b", 0.5, 0.5, 0.5]], "relaxed_in": "LDA", "starting_structure": "a measured one, of the deuterated compound, from the Crystallography Open Database", "before_relaxation": {"space_group": "Fm-3m", "cell": {"a": 4.074}, "sites": [["Li", "4a", 0, 0, 0], ["H", "4b", 0.5, 0.5, 0.5]]}}, "values": {"volume_Å3_per_atom": 7.46, "density_g_per_cm3": 0.88, "formation_energy_eV_per_atom": -0.548, "band_gap_eV": 2.54, "least_direct_gap_eV": 2.54, "magnetic_order": "none"}, "measured": ["Measured at an unlisted temperature: a = 4.074 Å (Wu et al., Acta Crystallographica B, 2007; COD 2102764). That crystal had deuterium in place of hydrogen. The relaxed volume is 11.7% smaller."], "notes_on_the_results": {"notes": ["Relaxed LiH: space group Fm-3m, 2 atoms in the primitive cell, 7.46 Å³ per atom, 0.88 g/cm³", "Neighbours: Li has 6 H at 1.95 Å [LiH₆ octahedron]. H has 6 Li at 1.95 Å. The shortest Li–Li distance is 2.76 Å.", "Formation energy: −0.548 eV per atom, from bcc Li (space group Im-3m) and H₂ molecules.", "Magnetism: no moments survive from a start with parallel spins.", "Band gap (LDA): 2.54 eV, direct, at X."]}, "run_times": {"this_calculation": ["LDA single point, 2 runs (2 atoms): 1 s (8×8×8 k-mesh, spin-polarised) and 1 s (14×14×14 k-mesh) on 4 vCPUs (Intel Xeon).", "LDA relaxation (2 atoms, 8×8×8 k-mesh, 4 steps): 1 s on 4 vCPUs (Intel Xeon).", "LDA single point with band energies, 2 runs (2 atoms, 8×8×8 k-mesh): 1 s (bands at 12 k-points) and 1 s (bands at 132 k-points) on 4 vCPUs (Intel Xeon).", "Together these used 16 vCPU-seconds."]}}